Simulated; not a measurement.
{"formula": "K3AgPu2Se6", "space_group": "C2/m", "property": "Bader charges", "method": {"name": "r²SCAN+rVV10, with Bader's analysis of the density", "program": "our DFT code", "known_error": "In our tests on over 100 crystals, our DFT code's and VASP's mean charges of an element differed by 0.01 e in the median, and by about 0.3 e at most, in perchlorates, where our DFT code's match a calculation with all the electrons."}, "notes": ["A Bader charge is not an oxidation state: in a salt it's usually smaller, and in an alloy it also counts how the atoms share the space.", "Our own script averages the atoms' charges, and gives any maximum of the density on a bond between two like atoms of a non-metal or metalloid to those atoms.", "The values leave out spin–orbit coupling.", "The remaining notes are on the crystal's structure and ground state.", "A partly filled 5f shell has several states in r²SCAN, and a calculation can end in one that is up to 0.1 eV per atom above the lowest, with another gap and another ranking of the magnetic orders.", "r²SCAN puts the filled 5f levels of plutonium too high and the empty ones too low, so the real gap may be much wider than r²SCAN's.", "r²SCAN+rVV10 can choose the wrong magnetic order, or give one to a crystal that really has none."], "caution": "The crystal's structure or ground state is in some doubt; see the notes after the results.", "structure": {"cell": {"a": 7.291, "b": 12.447, "c": 7.868, "beta": 107.22}, "sites": [["K", "2a", 0, 0, 0], ["K", "4g", 0, 0.3412, 0], ["Ag", "2d", 0, 0.5, 0.5], ["Pu", "4h", 0, 0.1679, 0.5], ["Se", "4i", 0.2241, 0, 0.7024], ["Se", "8j", 0.2436, 0.3265, 0.7095]], "relaxed_in": "r²SCAN+rVV10", "starting_structure": "a calculated one from the Alexandria database"}, "values": {"mean_charges_e": {"K": 0.79, "Ag": 0.44, "Pu": 1.85, "Se": -1.09}, "mean_basin_volumes_Å3": {"K": 21.2, "Ag": 21.2, "Pu": 20.1, "Se": 36.0}}, "ground_state": {"method": "r²SCAN+rVV10", "program": "our DFT code", "energy_above_hull_meV_per_atom": 50, "magnetic_order": "antiferromagnetic"}, "notes_on_the_results": {"notes": ["The remaining notes are on the crystal's structure and ground state.", "The ground state's moments on plutonium are the spins alone, without the orbital moments that spin–orbit coupling brings. The real moments on plutonium, and their order, may be quite different, or they may vanish.", "The ground state's band edges weren't searched for again with spin–orbit coupling, so its gap with that may be too wide."]}, "run_times": {"this_property": ["Our DFT code, r²SCAN+rVV10 single point with Bader charges (24 atoms, 60 k-points, spin-polarised): 2.8 min on 16 vCPUs (Intel Xeon)."]}}